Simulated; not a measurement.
{"formula": "TiCo", "space_group": "Pm-3m", "property": "cell", "units": {"volume": "Å³ per atom", "a": "Å"}, "notes": ["A calculated cell leaves out zero-point and thermal expansion, unless its method names them.", "The starting structure is a calculated one from the Materials Project, with 2 atoms in the primitive cell.", "Each ground state has the lowest of a few collinear magnetic orders, which needn't be the real crystal's.", "A method without structure_from relaxed the crystal itself. Its time sums all of its runs on this crystal, with any search of magnetic orders. A method with structure_from starts from that ground state, whose runs its time leaves out, and so does one with relaxed_again_from, which then relaxes the crystal by its own method. Runs on elements and free atoms, which many crystals share, are mostly left out too. Machines differ, so like runs' times can differ severalfold. K-points are counted before symmetry."], "calculated": {"learned potentials": [{"method": "MACE-MPA-0 (a learned potential that was trained on PBE), at its own relaxed structure and not DFT's", "program": "UPET 0.3.1; MACE 0.3.16; ASE 3.30", "calculation": "a look by learned potentials", "values": {"volume": 13.27}, "vCPU_hours": 0.3, "longest_run": "The learned potentials MACE-MPA-0, PET-MAD, PET-OMat and PET-OMATPES, relaxation in each (2 atoms): 41 s on 4 vCPUs (AMD EPYC)", "time_is_shared_with": ["PET-OMATPES", "PET-OMat"]}, {"method": "PET-OMat (a learned potential that was trained on PBE), at its own relaxed structure and not DFT's", "program": "UPET 0.3.1; MACE 0.3.16; ASE 3.30", "calculation": "a look by learned potentials", "values": {"volume": 13.26}, "vCPU_hours": 0.3, "longest_run": "The learned potentials MACE-MPA-0, PET-MAD, PET-OMat and PET-OMATPES, relaxation in each (2 atoms): 41 s on 4 vCPUs (AMD EPYC)", "time_is_shared_with": ["PET-OMATPES", "MACE-MPA-0"]}, {"method": "PET-OMATPES (a learned potential that was trained on r²SCAN), at its own relaxed structure and not DFT's", "program": "UPET 0.3.1; MACE 0.3.16; ASE 3.30", "calculation": "a look by learned potentials", "values": {"volume": 13.32}, "vCPU_hours": 0.3, "longest_run": "The learned potentials MACE-MPA-0, PET-MAD, PET-OMat and PET-OMATPES, relaxation in each (2 atoms): 41 s on 4 vCPUs (AMD EPYC)", "time_is_shared_with": ["PET-OMat", "MACE-MPA-0"]}], "the local density approximation": [{"method": "LDA", "program": "our DFT code", "values": {"volume": 12.21, "a": 2.901}, "magnetic_order": "none", "vCPU_hours": 0.087, "longest_run": "Our DFT code, LDA single point (4 atoms, 1,000 k-points, spin-polarised, light settings): 10 s on 4 vCPUs (Intel Xeon)"}], "GGAs": [{"method": "AM05", "program": "VASP 6.6.1", "values": {"volume": 12.59, "a": 2.931}, "magnetic_order": "none"}, {"method": "BLYP", "program": "our DFT code", "values": {"volume": 13.74, "a": 3.018}, "magnetic_order": "ferromagnetic", "vCPU_hours": 0.31, "longest_run": "Our DFT code, BLYP relaxation (2 atoms, 8,192 k-points, spin-polarised, 4 steps): 25 s on 4 vCPUs (Intel Xeon)"}, {"method": "PBE", "program": "VASP 6.6.1", "values": {"volume": 13.3, "a": 2.985}, "magnetic_order": "ferromagnetic"}, {"method": "PBE", "program": "our DFT code", "values": {"volume": 13.3, "a": 2.985}, "magnetic_order": "ferromagnetic", "vCPU_hours": 0.46, "longest_run": "Our DFT code, PBE single point (8 atoms, 2,048 k-points, spin-polarised): 40 s on 4 vCPUs (Intel Xeon)"}, {"method": "PBEsol", "program": "our DFT code", "values": {"volume": 12.71, "a": 2.94}, "magnetic_order": "ferromagnetic, undecided", "vCPU_hours": 0.39, "longest_run": "Our DFT code, PBEsol single point (8 atoms, 2,048 k-points, spin-polarised): 49 s on 4 vCPUs (Intel Xeon)"}, {"method": "revPBE", "program": "our DFT code", "values": {"volume": 13.58, "a": 3.006}, "magnetic_order": "ferromagnetic", "vCPU_hours": 0.34, "longest_run": "Our DFT code, revPBE relaxation (2 atoms, 8,192 k-points, spin-polarised, 4 steps): 21 s on 4 vCPUs (Intel Xeon)"}, {"method": "RPBE", "program": "our DFT code", "values": {"volume": 13.68, "a": 3.013}, "magnetic_order": "ferromagnetic", "vCPU_hours": 0.29, "longest_run": "Our DFT code, RPBE single point (8 atoms, 512 k-points, spin-polarised, light settings): 21 s on 4 vCPUs (Intel Xeon)"}, {"method": "PBEsol, at 300 K with vibrations, on the crystal relaxed again in that", "program": "Our DFT code; the learned potential PET-OMat", "relaxed_again_from": "r²SCAN", "calculation": "quasi-harmonic phonons", "magnetic_order_of_its_ground_state": "ferromagnetic", "notes": ["Learned potentials only chose its wavevectors and screened its stability."], "values": {"volume": 12.78}, "details": {"volume": "and 12.71 without them"}, "vCPU_hours": 6.0, "longest_run": "Our DFT code, PBEsol single point (12 atoms, 200 k-points, spin-polarised): 83 s on 16 vCPUs (Intel Xeon)"}], "GGAs with dispersion forces": [{"method": "BEEF-vdW", "program": "VASP 6.6.1", "values": {"volume": 13.42, "a": 2.994}, "magnetic_order": "ferromagnetic"}, {"method": "optB86b-vdW", "program": "VASP 6.6.1", "values": {"volume": 12.93, "a": 2.957}, "magnetic_order": "ferromagnetic"}, {"method": "optB88-vdW", "program": "VASP 6.6.1", "values": {"volume": 13.1, "a": 2.97}, "magnetic_order": "antiferromagnetic, undecided"}, {"method": "PBE+D3", "program": "our DFT code", "values": {"volume": 12.77, "a": 2.945}, "magnetic_order": "ferromagnetic, undecided", "vCPU_hours": 0.34, "longest_run": "Our DFT code, PBE+D3 single point (8 atoms, 2,048 k-points, spin-polarised): 52 s on 4 vCPUs (Intel Xeon)"}, {"method": "rev-vdW-DF2", "program": "VASP 6.6.1", "values": {"volume": 12.96, "a": 2.959}, "magnetic_order": "ferromagnetic"}, {"method": "revPBE+D3", "program": "our DFT code", "values": {"volume": 12.56, "a": 2.928}, "magnetic_order": "ferromagnetic", "vCPU_hours": 0.33, "longest_run": "Our DFT code, revPBE+D3 single point (8 atoms, 2,048 k-points, spin-polarised): 38 s on 4 vCPUs (Intel Xeon)"}, {"method": "rVV10", "program": "VASP 6.6.1", "values": {"volume": 13.42, "a": 2.994}, "magnetic_order": "ferromagnetic"}, {"method": "vdW-DF-cx", "program": "VASP 6.6.1", "values": {"volume": 12.77, "a": 2.945}, "magnetic_order": "ferromagnetic"}, {"method": "vdW-DF2", "program": "VASP 6.6.1", "values": {"volume": 14.02, "a": 3.038}, "magnetic_order": "ferromagnetic"}, {"method": "vdW-DF3-opt2", "program": "VASP 6.6.1", "values": {"volume": 12.9, "a": 2.955}, "magnetic_order": "ferromagnetic"}], "meta-GGAs": [{"method": "LAK", "program": "VASP 6.6.1", "values": {"volume": 14.18, "a": 3.05}, "magnetic_order": "ferromagnetic"}, {"method": "MS2", "program": "VASP 6.6.1", "notes": ["In our tests on magnetic metals, MS2's runs in VASP on one structure settled in states up to 0.17 eV per atom apart."], "values": {"volume": 13.29, "a": 2.984}, "magnetic_order": "ferromagnetic"}, {"method": "OFR2", "program": "VASP 6.6.1", "values": {"volume": 13.08, "a": 2.969}, "magnetic_order": "ferromagnetic"}, {"method": "revTPSS", "program": "VASP 6.6.1", "values": {"volume": 12.9, "a": 2.955}, "magnetic_order": "ferromagnetic"}, {"method": "r²SCAN", "program": "our DFT code", "values": {"volume": 13.34, "a": 2.988}, "magnetic_order": "ferromagnetic", "vCPU_hours": 0.36, "longest_run": "Our DFT code, r²SCAN relaxation (4 atoms, 810 k-points, spin-polarised, 6 steps): 23 s on 4 vCPUs (Intel Xeon)"}, {"method": "r²SCAN", "program": "VASP 6.6.1", "values": {"volume": 13.34, "a": 2.988}, "magnetic_order": "ferromagnetic"}, {"method": "r²SCAN", "program": "ABINIT 10.8.3", "values": {"volume": 13.43, "a": 2.994}, "magnetic_order": "ferromagnetic"}, {"method": "r²SCAN+D3", "program": "our DFT code", "values": {"volume": 13.09, "a": 2.969}, "magnetic_order": "ferromagnetic", "vCPU_hours": 0.4, "longest_run": "Our DFT code, r²SCAN+D3 single point (8 atoms, 512 k-points, spin-polarised, light settings): 27 s on 4 vCPUs (Intel Xeon)"}, {"method": "r²SCAN+D4", "program": "our DFT code", "values": {"volume": 13.25, "a": 2.981}, "magnetic_order": "ferromagnetic", "vCPU_hours": 0.4, "longest_run": "Our DFT code, r²SCAN+D4 single point (8 atoms, 512 k-points, spin-polarised, light settings): 26 s on 4 vCPUs (Intel Xeon)"}, {"method": "r²SCAN+rVV10", "program": "our DFT code", "values": {"volume": 13.21, "a": 2.979}, "magnetic_order": "ferromagnetic", "vCPU_hours": 0.49, "longest_run": "Our DFT code, r²SCAN+rVV10 single point (8 atoms, 512 k-points, spin-polarised, light settings): 21 s on 4 vCPUs (Intel Xeon)"}, {"method": "r²SCAN, at 300 K with vibrations", "program": "Our DFT code; the learned potential PET-OMat", "structure_from": "r²SCAN", "calculation": "quasi-harmonic phonons", "magnetic_order_of_its_ground_state": "ferromagnetic", "notes": ["Learned potentials only chose its wavevectors and screened its stability."], "values": {"volume": 13.45}, "details": {"volume": "and 13.34 without them"}, "vCPU_hours": 1.3, "longest_run": "Our DFT code, r²SCAN single point (8 atoms, 240 k-points, spin-polarised): 31 s on 16 vCPUs (Intel Xeon)"}], "hybrid functionals": [{"method": "B3LYP", "program": "our DFT code", "values": {"volume": 13.91, "a": 3.03}, "magnetic_order": "ferromagnetic", "vCPU_hours": 12, "longest_run": "Our DFT code, B3LYP single point (4 atoms, 1,024 k-points, spin-polarised): 15 min on 16 vCPUs (Intel Xeon)"}, {"method": "HSE06", "program": "our DFT code", "values": {"volume": 13.76, "a": 3.019}, "magnetic_order": "ferrimagnetic", "vCPU_hours": 10, "longest_run": "Our DFT code, HSE06 relaxation (4 atoms, 1,024 k-points, spin-polarised, 4 steps): 15 min on 16 vCPUs (Intel Xeon)"}, {"method": "HSE06+D3", "program": "our DFT code", "values": {"volume": 13.0, "a": 2.963}, "magnetic_order": "ferromagnetic", "vCPU_hours": 12, "longest_run": "Our DFT code, HSE06+D3 relaxation (4 atoms, 1,024 k-points, spin-polarised, 5 steps): 15 min on 16 vCPUs (Intel Xeon)"}, {"method": "HSEsol", "program": "our DFT code", "values": {"volume": 13.27, "a": 2.983}, "magnetic_order": "ferromagnetic", "vCPU_hours": 13, "longest_run": "Our DFT code, HSEsol relaxation (4 atoms, 1,024 k-points, spin-polarised, 5 steps): 14 min on 16 vCPUs (Intel Xeon)"}, {"method": "PBE0", "program": "our DFT code", "values": {"volume": 13.74, "a": 3.018}, "magnetic_order": "ferrimagnetic", "vCPU_hours": 15, "longest_run": "Our DFT code, PBE0 relaxation (4 atoms, 1,024 k-points, spin-polarised, 5 steps): 18 min on 16 vCPUs (Intel Xeon)"}, {"method": "r²SCAN0", "program": "our DFT code", "values": {"volume": 13.84, "a": 3.025}, "magnetic_order": "ferrimagnetic", "vCPU_hours": 26, "longest_run": "Our DFT code, r²SCAN0 relaxation (4 atoms, 1,024 k-points, spin-polarised, 5 steps): 59 min on 16 vCPUs (Intel Xeon)"}, {"method": "r²SCANh", "program": "our DFT code", "values": {"volume": 13.55, "a": 3.004}, "magnetic_order": "ferromagnetic", "vCPU_hours": 13, "longest_run": "Our DFT code, r²SCANh relaxation (4 atoms, 1,024 k-points, spin-polarised, 4 steps): 16 min on 16 vCPUs (Intel Xeon)"}]}, "without_a_value": [{"methods": ["SCAN in VASP"], "why": "Our set-up doesn't run it."}, {"methods": ["PBEsol in VASP"], "why": "It gave no result. The structure did not settle into a minimum."}, {"methods": ["PBE+U in our DFT code"], "why": "Our set-up doesn't run it: PBE+U's Hubbard U and elements' energies were fitted to oxides, and don't hold in an alloy."}, {"methods": ["r²SCAN-L in VASP"], "why": "It gave no result. The electrons did not reach self-consistency."}, {"methods": ["AFQMC on the volume, on r²SCAN in our DFT code"], "why": "Our set-up doesn't run it: As it's set up here, AFQMC walks closed shells at one k-point, so it takes only an insulator without moments, and this crystal isn't one."}]}